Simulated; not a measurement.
{"formula": "La3CuSnSe7", "space_group": "P6_3", "property": "point defect", "of": {"defect": "F on Se's site", "site": ["Se", "6c", 0.099, 0.2532, 0.475]}, "method": {"name": "HSE06 supercell at one k-point, with the atoms held where r²SCAN+rVV10 left them after a search in PBEsol, and corrected for its size", "program": "VASP 6.6.1, with our DFT code for the band gap and the permittivities, and pydefect 0.10.1 for the correction"}, "notes": ["Only the nearest neighbours are listed, so longer bonds may be left out.", "The remaining notes are on the crystal's structure and ground state.", "r²SCAN+rVV10 puts Cu's and Ag's filled d levels too high, so such a compound's gap is typically 0.6 to 1.1 eV too narrow, and can close."], "values": {"host_band_gap_eV": 2.18, "stable_charges": [1, -1], "further_charges_may_be_stable": true, "transition_levels": [{"charges": "+1/-1", "above_valence_band_eV": 1.89, "below_conduction_band_eV": 0.29}]}, "structure": {"cell": {"a": 10.719, "c": 6.313}, "sites": [["La", "6c", 0.1372, 0.3561, 0], ["Cu", "2a", 0, 0, 0.4624], ["Sn", "2b", "1/3", "2/3", 0.5805], ["Se", "2b", "1/3", "2/3", 0.1865], ["Se", "6c", 0.0858, 0.5702, 0.7452], ["Se", "6c", 0.099, 0.2532, 0.475]], "relaxed_in": "r²SCAN+rVV10", "starting_structure": "a calculated one from the Materials Project"}, "ground_state": {"method": "r²SCAN+rVV10", "program": "our DFT code", "energy_above_hull_meV_per_atom": 0, "magnetic_order": "none"}, "notes_on_the_results": {"notes": ["Charges from +1 to −1 were calculated, in a supercell of 48 atoms whose images lie 10.7 Å apart. There, at one mean-value k-point, away from Γ, VASP relaxed twelve defect structures with PBEsol, and then, with r²SCAN+rVV10, the best at each charge that the defect held. A relaxation stops, often at its first step in the second functional, once it is predicted to gain under 4 meV more in the first or 8 meV in the second, and that gain is counted. One that runs out of steps may have up to 50 meV left. The size correction (after Kumagai and Oba) uses a static permittivity of 15.6 to 19.4 by axis. Of three sites it is on the one that is lowest at a charge of +1, by 0.07 and 0.48 eV in PBEsol. Its other charges were started only there, and on another site its levels may differ.", "VASP then ran HSE06 on three of the defect's structures and on the perfect cell, with the atoms held. Those are the states that were stable in r²SCAN or might become so, and the hybrid hasn't tested any other charge. The valence-band top is the perfect cell's highest level, moved by r²SCAN's step from its k-point to the true top, and the gap of 2.2 eV is HSE06's by our DFT code. These values leave out spin–orbit coupling, which narrows the ground state's gap by 0.08 eV.", "As the Fermi level rises through the gap, the defect's charge goes from +1 to −1. (+1/−1) lies 1.89 eV above the valence-band top and 0.29 eV below the conduction-band bottom. It takes more than one electron at once, but there the charge 0 lies 0.08 eV higher, so near that a negative U isn't shown.", "Counting from the valence-band top, the study from r²SCAN+rVV10's energies, in the same gap, has (+1/−1) at 1.76 eV.", "At a charge of +1, it has 2 La at 2.34 to 2.38 Å, where Se had 1 Cu at 2.37 Å and 3 La at 2.96 to 3.15 Å (of which 1 La is now 3.92 Å away and 1 Cu is now 3.72 Å away), and lies 1.0 Å off the site, and one Cu atom has moved 1.5 Å away from the defect's site. At a charge of −1, it has 2 La at 2.36 to 2.57 Å and 1 Cu at 2.45 Å, where Se had 1 Cu at 2.37 Å and 3 La at 2.96 to 3.15 Å (of which 1 La is now 3.53 Å away), and lies 0.8 Å off the site, and one Se atom has moved 1.3 Å towards the defect's site.", "At a charge of −1 the extra electrons spread widely from each of the search's usual starting structures that settled in PBEsol, whose conduction band lies too low. So three distorted starting structures were relaxed again at a k-point where that band lies 0.25 eV higher. The lowest structure that kept those electrons localised was relaxed in r²SCAN+rVV10 at the usual k-point, and kept them there too."], "on_the_method": {"known_error": "Twenty donors' levels were 0.13 eV from measured ones on average, but the eight deeper than 0.1 eV were 0.3 off and the worst 1.2."}}, "run_times": {"this_property": ["Our DFT code, r²SCAN single point, 2 runs (24 atoms): 25 s (36 k-points) and 38 s (96 k-points) on 4 vCPUs (Intel Xeon 6975P-C).", "Our DFT code, r²SCAN single point with band energies, 3 runs (24 atoms): from 46 s (45 k-points, bands at 4 k-points) to 82 s (36 k-points, bands at 38 k-points) on 4 vCPUs (AMD EPYC), summing to 3.1 min.", "Our DFT code, HSE06 single point with band energies (24 atoms, 36 k-points, bands at 3 k-points): 8.8 min on 32 vCPUs (AMD EPYC).", "Our DFT code, r²SCAN DFPT Γ-point phonons, permittivity and Born charges with their ground state (24 atoms, 45 k-points, further k-points of its own for the field's response): 54 min on 4 vCPUs (AMD EPYC 7R43).", "pydefect, finite-size charge corrections, 14 runs: 2 to 3 s each on 4 vCPUs (AMD EPYC), summing to 33 s.", "Its runs, timed or not, include those on the perfect crystal, and the semilocal search for the defect's structures."]}}